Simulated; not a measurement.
{"title": "First ligand exchange, on α-cristobalite SiO₂(101) with 4.9 single silanols per nm²: SiMe₃(OEt) binds at O–H and loses OEt as EtOH", "sort": "first ligand exchange", "process": "Steps of this sort occur in an inhibitor's adsorption for area-selective deposition. These molecules and this surface are one of many combinations that were calculated for comparison, and need not be a working process.", "equation": "O–H* + SiMe₃(OEt) → O–SiMe₃* + EtOH", "notation": "A star marks what is bound to the surface. Me is methyl and OEt is ethoxo.", "surface": "α-cristobalite SiO₂(101) with 4.9 single silanols per nm²", "molecules": ["SiMe₃(OEt), ethoxytrimethylsilane", "EtOH, ethanol"], "series": [{"series": "on several surfaces: SiMe₃(OEt) binds at X–H and loses OEt as EtOH", "what_changes": "the surface", "here": "α-cristobalite SiO₂(101) with 4.9 single silanols per nm²"}, {"series": "on α-cristobalite SiO₂(101) with 4.9 single silanols per nm²: SiMe₃L binds at O–H and loses L as HL", "what_changes": "the ligand L", "here": "OEt"}, {"series": "on α-cristobalite SiO₂(101) with 4.9 single silanols per nm²: a precursor of Si binds at O–H and loses OEt as EtOH", "what_changes": "the rest of the precursor", "here": "SiMe₃(OEt)"}, {"series": "on α-cristobalite SiO₂(101) with 4.9 single silanols per nm²: SiMe₃(OEt) binds at O–H and loses L as HL", "what_changes": "which ligand L reacts", "here": "OEt"}], "method": {"slab": "The slab was cut from the bulk crystal, with two sheets of tetrahedra. Its lowest layers are held at the bulk's places, and their cut bonds are capped with H. Its top was annealed with the learned potential PET-MAD-S 1.6, and r²SCAN+rVV10 then chose among several forms. The cell has r²SCAN+rVV10's own lattice constants. For this record DFT relaxed all but the 40 held atoms of the slab's 112 (Si₃₂H₁₆O₆₄), in a periodic cell of 12.86 by 12.86 Å at 99° (1.63 nm²) that is 25 Å high.", "dft": "Plane-wave PAW DFT in our DFT code, with a cutoff of 540 eV (around which the plane waves fade out), the Γ point alone, Gaussian smearing of 0.01 eV and a dipole correction. Each gas is one molecule in a box, at the same cutoff. Structures were converged on r²SCAN+rVV10's own forces, to 0.03 eV/Å unless a doubt says otherwise, by our optimiser, in which a learned potential only chooses the next point. Each energy is then a single point with a search for lower electronic states, magnetic ones included. The values in HSE06-D3(BJ), rev-vdW-DF2, RPBE and ωB97M-V are such single points on r²SCAN+rVV10's structures, and not those methods' own minima or saddles. RPBE has no dispersion term, so can put a state that dispersion binds, as it does a large adsorbed molecule, far too high.", "search": "Paths were searched with the potential PET-MAD (PET-MAD-S 1.6, learned from r²SCAN without spin), with D3(BJ) added. From 4 choices of reacting atoms it relaxed 282 poses with the bonds half made, tried to climb from 36 of them to saddles, and drove the bonds from 20 other starts, and found 52 paths, repeats included. The choices were of these sorts: at an OH bonded to one Si, with that group's own hydrogen; at an OH bonded to one Si, whose proton is passed on by an OH bonded to one Si. A second learned potential made 192 further searches for saddles and relaxed 200 poses of the adsorbed gas. The path that is given began as the second potential's proposal. 9 of the lowest paths were then tried in DFT. The record gives one that runs downhill from the gas if there is one, and otherwise the lowest, preferring those without side reactions. Each saddle has a negative curvature in DFT, and was followed down on both sides. A lower path, or another reaction altogether, may exist. Any barrier between the gas and the path's start wasn't searched for in DFT.", "clusters": "A value “on a cluster” is the slab's in ωB97M-V, plus the named method's less ωB97M-V's on C5H18O2Si2, which is cut from each structure around the reacting atoms, with H on its 3 cut bonds. A gas is its own cluster. Those runs are our DFT code's, all-electron and scalar-relativistic, with the functionals in x2c-TZVPPall with added diffuse functions, and with no counterpoise correction. CCSD(T) is on restricted Hartree–Fock orbitals, with a frozen core and frozen natural orbitals, in x2c-TZVPPall, and MP2 adds the step to x2c-QZVPPall with diffuse functions, without extrapolating. Whatever the cluster leaves out, such as most of a molecule's binding by dispersion, stays the hybrid's. As a test of the cut, the change from r²SCAN+rVV10 to ωB97M-V in the barrier differs by 0.02 eV between cluster and slab, or 2% of that value.", "zero_point_terms": "They are harmonic, from the vibrations of 20 atoms at and around the reacting bonds, with all the others held. Each is for r²SCAN+rVV10's own states, and needn't suit a method whose value is between others. None is given for a value whose free molecule isn't wholly among those atoms.", "warnings": "The optimiser's points go through the program's interface for dynamics, which can warn of a trajectory's energy whenever the search jumps to an unrelated structure. A real change of electronic state at a given structure shows against its single point, and is then listed as a doubt."}, "known_errors": ["This sort of step missed our check against measurements. Against 4 measured apparent activation energies, of silanes with silica's OH and of water with Al–CH₃, with zero-point terms added, r²SCAN+rVV10 was off by 0.27 eV on average (31% of their mean size), and too low in 2. On the same structures the error was 0.26 eV (30%) in HSE06-D3(BJ), 0.28 eV (33%) in rev-vdW-DF2, 0.48 eV (56%) in RPBE. Of 5 differences over 0.3 eV between those cases, r²SCAN+rVV10 had the right sign in 3, and was off by 0.45 eV (55%) on average. One reference was measured in supercritical CO₂, and one is our slope through two measured rates. No barrier of a metal precursor, or on a nitride, was checked. As a rough test of energies, one molecule's ligand exchanges in r²SCAN+rVV10 released this share of a whole cycle's measured heat, which includes the film's condensation: 72% for Al₂O₃.", "In 97 random steps of this kind, searched with one potential, a second search with twice the tries found a path more than 0.1 eV lower, or one with no barrier, in 16, where barriers averaged 0.9 eV. Three slower ones hadn't ended, and neither search can find a mechanism that wasn't among its routes.", "On our structures, mostly of non-metals, VASP's single points repeated 133 of r²SCAN+rVV10's barriers to 0.008 eV on average (1% of their mean size), and 159 reaction energies to 0.012 eV (1%). A finer k-mesh moved such values by under 0.01 eV on average (under 1%), and by 0.17 eV at most.", "Energies are electronic ones, extrapolated to no smearing, with no zero-point, thermal or entropy terms and no spin–orbit coupling. They hold for this slab and coverage, and the slab's size wasn't varied for this case."], "reacting_bonds": {"site_and_mechanism": "at an OH bonded to one Si, with that group's own hydrogen", "bonds_to_form": ["H102–O128", "Si113–O98"], "bonds_to_break": ["O98–H102", "Si113–O128"]}, "outcome": "One saddle was found on the path.", "values": [{"quantity": "barrier", "definition": "The energy of the saddle less that of the adsorbed complex. The path itself starts 0.10 eV above the latter, and no barrier between those two was calculated.", "eV": {"r²SCAN+rVV10": 1.27, "CCSD(T) on a cluster": 1.3, "HSE06-D3(BJ)": 1.35, "rev-vdW-DF2": 1.27, "RPBE": 1.54, "ωB97M-V": 1.24}, "agreement": "The slab's 4 methods with dispersion span 0.11 eV, or 9% of r²SCAN+rVV10's value.", "zero_point_term_to_add_eV": {"r²SCAN+rVV10": 0.03}}, {"quantity": "saddle's energy from the gas", "definition": "The energy of the saddle less that of the reactants apart. It's negative where the saddle lies below the gas's level.", "eV": {"r²SCAN+rVV10": 0.4, "CCSD(T) on a cluster": 0.42, "HSE06-D3(BJ)": 0.42, "rev-vdW-DF2": 0.45, "RPBE": 1.58, "ωB97M-V": 0.37}, "agreement": "The slab's 4 methods with dispersion agree on the sign, and span 0.08 eV, or 20% of r²SCAN+rVV10's value. RPBE, without dispersion, has the same sign as r²SCAN+rVV10."}, {"quantity": "reverse barrier", "definition": "The energy of the saddle less that of the path's end.", "eV": {"r²SCAN+rVV10": 1.71, "CCSD(T) on a cluster": 1.76, "HSE06-D3(BJ)": 1.83, "rev-vdW-DF2": 1.67, "RPBE": 1.81, "ωB97M-V": 1.7}, "agreement": "The slab's 4 methods with dispersion span 0.16 eV, or 9% of r²SCAN+rVV10's value.", "zero_point_term_to_add_eV": {"r²SCAN+rVV10": 0.01}}, {"quantity": "largest rise", "definition": "Each method's own largest rise from one state to a later one, between the reactants and the products, among the states that it calculated. In r²SCAN+rVV10 it's from the adsorbed complex to the saddle.", "eV": {"r²SCAN+rVV10": 1.27, "CCSD(T) on a cluster": 1.3, "HSE06-D3(BJ)": 1.35, "rev-vdW-DF2": 1.27, "RPBE": 1.58, "ωB97M-V": 1.24}, "agreement": "The slab's 4 methods with dispersion span 0.11 eV, or 9% of r²SCAN+rVV10's value.", "zero_point_term_to_add_eV": {"r²SCAN+rVV10": 0.03}}, {"quantity": "adsorption energy", "definition": "The energy of the adsorbed complex less that of the reactants apart. It's negative where the gas binds, before it reacts. Only places near the reacting sites were searched.", "eV": {"r²SCAN+rVV10": -0.87, "CCSD(T) on a cluster": -0.88, "HSE06-D3(BJ)": -0.93, "rev-vdW-DF2": -0.82, "RPBE": 0.04, "ωB97M-V": -0.87}, "agreement": "The slab's 4 methods with dispersion agree on the sign, and span 0.11 eV, or 13% of r²SCAN+rVV10's value. RPBE, without dispersion, has the opposite sign to r²SCAN+rVV10."}, {"quantity": "reaction energy", "definition": "The energy of the products apart less that of the reactants apart. It's negative where the step releases energy. The surface after was relaxed from this path's end, and may not be in its lowest form.", "eV": {"r²SCAN+rVV10": -0.43, "CCSD(T) on a cluster": -0.47, "HSE06-D3(BJ)": -0.56, "rev-vdW-DF2": -0.39, "RPBE": -0.04, "ωB97M-V": -0.47}, "agreement": "The slab's 4 methods with dispersion agree on the sign, and span 0.17 eV, or 40% of r²SCAN+rVV10's value. RPBE, without dispersion, has the same sign as r²SCAN+rVV10."}, {"quantity": "reaction energy before anything leaves", "definition": "The energy of the path's end less that of the reactants apart.", "eV": {"r²SCAN+rVV10": -1.32, "CCSD(T) on a cluster": -1.33, "HSE06-D3(BJ)": -1.41, "rev-vdW-DF2": -1.22, "RPBE": -0.23, "ωB97M-V": -1.33}, "agreement": "The slab's 4 methods with dispersion agree on the sign, and span 0.19 eV, or 14% of r²SCAN+rVV10's value. RPBE, without dispersion, has the same sign as r²SCAN+rVV10."}, {"quantity": "desorption energy of what leaves", "definition": "The energy of the products apart less that of the path's end. It includes the surface's relaxation afterwards, and no barrier to it was searched for.", "eV": {"r²SCAN+rVV10": 0.89, "CCSD(T) on a cluster": 0.86, "HSE06-D3(BJ)": 0.86, "rev-vdW-DF2": 0.83, "RPBE": 0.19, "ωB97M-V": 0.86}, "agreement": "The slab's 4 methods with dispersion agree on the sign, and span 0.06 eV, or 7% of r²SCAN+rVV10's value. RPBE, without dispersion, has the same sign as r²SCAN+rVV10."}], "rate_constants": {"about": "log₁₀ of rates in s⁻¹ over one saddle at one site, by harmonic transition-state theory. Each takes its method's energies, and r²SCAN+rVV10's quantum vibrations of the atoms that the zero-point terms cover, with those under 50 cm⁻¹ raised to that. The spread is that of the methods with dispersion. It isn't the whole error, since tunnelling, other paths, anharmonic motion and the other atoms' entropy are left out. None is given where a barrier is too low for the theory, or from a molecule that the method binds by under 3kT. They haven't been checked against measurements, and aren't rates of growth or etching.", "tables": [{"of": "From the adsorbed complex over the saddle. The molecule can desorb instead, so this doesn't rank gases by how readily they react.", "rates": [{"celsius": 100, "log10_per_second": {"r²SCAN+rVV10": -6.1, "CCSD(T) on a cluster": -6.5, "HSE06-D3(BJ)": -7.2, "rev-vdW-DF2": -6.1, "RPBE": null, "ωB97M-V": -5.8}, "spread_in_decades": 1.4}, {"celsius": 200, "log10_per_second": {"r²SCAN+rVV10": -2.4, "CCSD(T) on a cluster": -2.8, "HSE06-D3(BJ)": -3.3, "rev-vdW-DF2": -2.4, "RPBE": null, "ωB97M-V": -2.2}, "spread_in_decades": 1.1}, {"celsius": 300, "log10_per_second": {"r²SCAN+rVV10": 0.0, "CCSD(T) on a cluster": -0.3, "HSE06-D3(BJ)": -0.8, "rev-vdW-DF2": -0.1, "RPBE": null, "ωB97M-V": 0.2}, "spread_in_decades": 1.0}, {"celsius": 400, "log10_per_second": {"r²SCAN+rVV10": 1.6, "CCSD(T) on a cluster": 1.4, "HSE06-D3(BJ)": 1.0, "rev-vdW-DF2": 1.6, "RPBE": null, "ωB97M-V": 1.8}, "spread_in_decades": 0.8}]}, {"of": "Backwards from the path's end over the saddle. The molecule can desorb instead, so this doesn't rank gases by how readily they react.", "rates": [{"celsius": 100, "log10_per_second": {"r²SCAN+rVV10": -11.7, "CCSD(T) on a cluster": -12.3, "HSE06-D3(BJ)": -13.4, "rev-vdW-DF2": -11.1, "RPBE": -13.0, "ωB97M-V": -11.5}, "spread_in_decades": 2.3}, {"celsius": 200, "log10_per_second": {"r²SCAN+rVV10": -6.9, "CCSD(T) on a cluster": -7.3, "HSE06-D3(BJ)": -8.2, "rev-vdW-DF2": -6.4, "RPBE": -7.9, "ωB97M-V": -6.7}, "spread_in_decades": 1.8}, {"celsius": 300, "log10_per_second": {"r²SCAN+rVV10": -3.7, "CCSD(T) on a cluster": -4.1, "HSE06-D3(BJ)": -4.8, "rev-vdW-DF2": -3.3, "RPBE": -4.6, "ωB97M-V": -3.6}, "spread_in_decades": 1.5}, {"celsius": 400, "log10_per_second": {"r²SCAN+rVV10": -1.5, "CCSD(T) on a cluster": -1.8, "HSE06-D3(BJ)": -2.4, "rev-vdW-DF2": -1.2, "RPBE": null, "ωB97M-V": -1.4}, "spread_in_decades": 1.2}]}]}, "notes": ["A separate search over sites and conformers found no product of this equation alone that lies more than 0.05 eV below this path's."], "states": {"about": "All of these are r²SCAN+rVV10's, unless a key names another method. An atom's number is its place in the cell, and a bonded neighbour is any atom within about 1.3 times the sum of the covalent radii, which at a saddle can be a mere contact. Energies count from the surface before the step, with any arriving gas far away. An imaginary wavenumber is from DFT's curvature along a direction that the optimiser's model gave, so its size is a lower limit. Stiff vibrations are the harmonic ones above 1300 cm⁻¹, of the atoms around the reacting bonds alone. A slab's gap and edges are those of the whole thin slab at its k-points, surface states and underside included, so they aren't the material's own. Where a molecule has no bound empty level, its LUMO is a state of its box. The dipole is the whole cell's, and is positive where its positive end is on top.", "in_order": [{"state": "the surface before the step", "is": "a minimum", "lengths_Å": {"O98–H102": 0.97}, "stiff_vibrations_per_cm": [3729], "bonded_neighbours_Å": {"O98": "H102 0.97, Si74 1.63", "H102": "O98 0.97"}, "bader_charges_e": {"O98": -1.46, "H102": 0.62}, "gap_eV": {"r²SCAN+rVV10": 6.72, "HSE06-D3(BJ)": 7.77}, "band_edges_from_the_vacuum_eV": {"r²SCAN+rVV10": {"highest_filled": -8.31, "lowest_empty": -1.59}, "HSE06-D3(BJ)": {"highest_filled": -9.17, "lowest_empty": -1.4}}, "dipole_e_Å": -0.08}, {"state": "the arriving gas", "is": "a molecule of SiC₅H₁₄O", "lengths_Å": {"Si113–O128": 1.65}, "bonded_neighbours_Å": {"Si113": "O128 1.65, C122 1.86, C114 1.87, C118 1.87", "O128": "C127 1.42, Si113 1.65"}, "bader_charges_e": {"Si113": 3.05, "O128": -1.42}, "homo_lumo_gap_eV": {"r²SCAN+rVV10": 6.22, "HSE06-D3(BJ)": 6.65}}, {"state": "the adsorbed complex", "is": "a minimum off the path, the lowest that was found with the gas whole, which may lie at another site", "energy_eV": -0.87, "lengths_Å": {"Si113–O128": 1.68, "O128–H102": 1.61, "Si113–H102": 2.79}, "bonded_neighbours_Å": {"H102": "O98 1.00", "Si113": "O128 1.68, C114 1.86, C118 1.86, C122 1.86", "O128": "C127 1.44, Si113 1.68"}, "bader_charges_e": {"H102": 0.66, "Si113": 3.04, "O128": -1.41, "sum over the atoms from the gas": 0.06}, "gap_eV": {"r²SCAN+rVV10": 5.67, "HSE06-D3(BJ)": 6.58}, "dipole_e_Å": 0.26}, {"state": "the path's start", "is": "a minimum", "energy_eV": -0.77, "lengths_Å": {"H102–O128": 1.62, "Si113–O98": 3.54, "O98–H102": 0.99, "Si113–O128": 1.68}}, {"state": "the saddle", "is": "a saddle", "energy_eV": 0.4, "lengths_Å": {"H102–O128": 1.0, "Si113–O98": 2.2, "O98–H102": 1.68, "Si113–O128": 1.82}, "angles_deg": {"O98–H102–O128": 117, "Si113–O128–H102": 103, "H102–O98–Si113": 70, "O128–Si113–O98": 70}, "imaginary_wavenumber_per_cm": 160, "bonded_neighbours_Å": {"O98": "Si74 1.59, Si113 2.20", "H102": "O128 1.00", "Si113": "O128 1.82, O98 2.20, C122 1.86, C114 1.87, C118 1.90", "O128": "H102 1.00, C127 1.46, Si113 1.82"}, "bader_charges_e": {"O98": -1.6, "H102": 0.67, "Si113": 3.02, "O128": -1.33}, "gap_eV": {"r²SCAN+rVV10": 5.59, "HSE06-D3(BJ)": 6.36}, "dipole_e_Å": 0.57}, {"state": "the path's end", "is": "a minimum", "energy_eV": -1.32, "lengths_Å": {"H102–O128": 0.97, "Si113–O98": 1.67, "O98–H102": 2.9, "Si113–O128": 3.52}, "bonded_neighbours_Å": {"O98": "Si74 1.60, Si113 1.67", "H102": "O128 0.97", "Si113": "O98 1.67, C114 1.86, C118 1.86, C122 1.86", "O128": "H102 0.97, C127 1.44"}, "bader_charges_e": {"O98": -1.69, "H102": 0.61, "Si113": 3.05, "O128": -1.17}, "gap_eV": {"r²SCAN+rVV10": 5.81, "HSE06-D3(BJ)": 6.77}, "dipole_e_Å": 0.22}, {"state": "the surface after the step", "is": "a minimum", "lengths_Å": {"Si113–O98": 1.67}, "bonded_neighbours_Å": {"O98": "Si74 1.61, Si113 1.67", "Si113": "O98 1.67, C118 1.86, C122 1.86, C114 1.86"}, "bader_charges_e": {"O98": -1.69, "Si113": 3.05}, "gap_eV": {"r²SCAN+rVV10": 6.02, "HSE06-D3(BJ)": 6.88}, "band_edges_from_the_vacuum_eV": {"r²SCAN+rVV10": {"highest_filled": -7.38, "lowest_empty": -1.36}, "HSE06-D3(BJ)": {"highest_filled": -8.05, "lowest_empty": -1.17}}, "dipole_e_Å": 0.11}, {"state": "the leaving gas", "is": "a molecule of C₂H₆O", "lengths_Å": {"H102–O128": 0.96}, "stiff_vibrations_per_cm": [1436, 1521, 2969, 2995, 3828], "bonded_neighbours_Å": {"H102": "O128 0.96", "O128": "H102 0.96, C127 1.43"}, "bader_charges_e": {"H102": 0.56, "O128": -1.11}, "homo_lumo_gap_eV": {"r²SCAN+rVV10": 6.35, "HSE06-D3(BJ)": 6.97}}]}, "structures": {"about": "Positions in Å of the reacting groups and the atoms that hold them, with the vacuum along +z. The slab is periodic in its plane, so two bonded atoms may be printed a cell apart. The minima and saddles are r²SCAN+rVV10's.", "the path's start": "Si74 1.17 10.66 12.34; O98 1.30 11.48 13.73; H102 1.31 10.99 14.59; Si113 -0.37 10.01 16.47; C114 -1.33 11.55 16.05; H115 -2.40 11.41 16.24; H116 -1.00 12.41 16.64; H117 -1.21 11.80 14.99; C118 -0.45 9.64 18.30; H119 -1.48 9.42 18.58; H120 -0.12 10.49 18.91; H121 0.16 8.77 18.56; C122 -0.96 8.58 15.45; H123 -0.40 7.67 15.68; H124 -2.02 8.39 15.62; H125 -0.84 8.79 14.38; C126 2.50 12.15 16.87; C127 2.32 10.65 16.86; O128 1.23 10.24 16.02; H129 2.73 12.51 15.86; H130 1.61 12.65 17.24; H131 3.34 12.42 17.51; H132 3.22 10.15 16.47; H133 2.15 10.27 17.87", "the saddle": "Si74 1.17 10.69 12.46; O98 1.27 11.42 13.87; H102 2.60 11.51 14.91; Si113 0.66 10.89 15.92; C114 -0.62 12.23 15.70; H115 -1.39 12.13 16.46; H116 -0.17 13.22 15.80; H117 -1.07 12.16 14.71; C118 0.67 10.69 17.80; H119 -0.33 10.33 18.09; H120 0.84 11.62 18.36; H121 1.38 9.94 18.16; C122 0.29 9.17 15.31; H123 1.21 8.64 15.08; H124 -0.23 8.61 16.09; H125 -0.33 9.17 14.41; C126 3.05 13.47 16.79; C127 3.30 11.99 16.82; O128 2.44 11.29 15.87; H129 3.25 13.88 15.80; H130 2.03 13.72 17.07; H131 3.73 13.96 17.50; H132 4.31 11.73 16.53; H133 3.07 11.54 17.79", "the path's end": "Si74 1.18 10.58 12.42; O98 1.23 11.15 13.92; H102 3.37 12.80 14.96; Si113 0.76 10.62 15.43; C114 -0.21 12.00 16.21; H115 -0.54 11.72 17.22; H116 0.38 12.91 16.29; H117 -1.11 12.22 15.62; C118 2.30 10.19 16.38; H119 2.05 9.76 17.35; H120 2.94 11.06 16.54; H121 2.88 9.43 15.84; C122 -0.30 9.10 15.26; H123 0.25 8.28 14.80; H124 -0.62 8.76 16.25; H125 -1.20 9.29 14.67; C126 4.62 15.15 15.53; C127 3.78 14.17 16.31; O128 2.86 13.44 15.48; H129 5.26 14.64 14.80; H130 4.00 15.87 14.99; H131 5.28 15.71 16.20; H132 4.41 13.45 16.85; H133 3.16 14.69 17.04"}, "run_times": ["search for the step's paths with the learned potential PET-MAD and D3(BJ) (133 atoms): 3,327 s on 16 vCPUs (Intel Xeon).", "first guesses at the step's saddles with the learned potential PET-MAD and D3(BJ) (133 atoms): 487 s on 16 vCPUs (AMD EPYC).", "searches for saddles and their ends with a learned potential, and not DFT, 3 runs (133 atoms): 46 to 266 s each on one shared H100.", "turning groups about their bonds, with no energies: 2 s on 4 vCPUs (AMD EPYC).", "relaxations with a learned potential, and not DFT, 2 runs (124 to 133 atoms): 35 to 53 s each on one shared H100.", "checks of the proposed structures with the learned potential PET-MAD and D3(BJ), 2 runs (133 atoms): 57 to 203 s each on 8 vCPUs (Intel Xeon).", "r²SCAN+rVV10 relaxation in our DFT code, with the learned potential PET-MAD choosing the steps, 10 runs (112 to 133 atoms): 32 to 133 s each on 16 vCPUs (AMD EPYC, Intel Xeon).", "r²SCAN+rVV10 single point in our DFT code, with a search for lower electronic states, 13 runs (112 to 133 atoms): 43 to 171 s each on 16 vCPUs (AMD EPYC, Intel Xeon).", "r²SCAN+rVV10 relaxation of a molecule in our DFT code, with the learned potential PET-MAD choosing the steps, 3 runs (9 to 21 atoms): 18 to 41 s each on 8 vCPUs (AMD EPYC, Intel Xeon).", "r²SCAN+rVV10 single point of a molecule in our DFT code, with a search for lower electronic states, 3 runs (9 to 21 atoms): 23 to 57 s each on 8 vCPUs (AMD EPYC).", "r²SCAN+rVV10 search for saddles and their ends in our DFT code, with the learned potential PET-MAD choosing the steps (133 atoms): 1,433 s on 16 vCPUs (AMD EPYC).", "search for the lowest product with the learned potential PET-MAD and D3(BJ) (133 atoms): 549 s on 16 vCPUs (AMD EPYC).", "rev-vdW-DF2 single point of a molecule in our DFT code, with a search for lower electronic states, 2 runs (9 to 21 atoms): 19 to 29 s each on 8 vCPUs (AMD EPYC).", "RPBE single point of a molecule in our DFT code, with a search for lower electronic states, 2 runs (9 to 21 atoms): 11 to 19 s each on 8 vCPUs (AMD EPYC).", "HSE06-D3(BJ) single point of a molecule in our DFT code, with a search for lower electronic states (21 atoms): 14 s on one H200.", "ωB97M-V single point of a molecule in our DFT code, with a search for lower electronic states (21 atoms): 15 s on one H200.", "HSE06-D3(BJ) single point of a molecule in our DFT code, with a search for lower electronic states (9 atoms): 23 s on 8 vCPUs (AMD EPYC).", "ωB97M-V single point of a molecule in our DFT code, with a search for lower electronic states (9 atoms): 139 s on 8 vCPUs (Intel Xeon).", "rev-vdW-DF2 single point in our DFT code, with a search for lower electronic states (112 atoms): 30 s on 16 vCPUs (AMD EPYC).", "RPBE single point in our DFT code, with a search for lower electronic states (112 atoms): 18 s on 16 vCPUs (AMD EPYC).", "HSE06-D3(BJ) single point in our DFT code, with a search for lower electronic states (112 atoms): 16 s on one H200.", "ωB97M-V single point in our DFT code, with a search for lower electronic states (112 atoms): 26 s on one H200.", "rev-vdW-DF2 single points on 4 structures in our DFT code, with a search for lower electronic states (133 atoms): 286 s on 16 vCPUs (AMD EPYC).", "RPBE single points on 4 structures in our DFT code, with a search for lower electronic states (133 atoms): 119 s on 16 vCPUs (AMD EPYC).", "HSE06-D3(BJ) single points on 4 structures in our DFT code, with a search for lower electronic states (133 atoms): 48 s on one H200.", "ωB97M-V single points on 4 structures in our DFT code, with a search for lower electronic states (133 atoms): 102 s on one H200.", "r²SCAN+rVV10 force constants by finite differences in our DFT code, 5 runs (112 to 133 atoms): 118 to 1,334 s each on 16 vCPUs (AMD EPYC).", "r²SCAN+rVV10 force constants by finite differences in our DFT code, 2 runs (9 to 21 atoms): 106 to 1,015 s each on 8 vCPUs (AMD EPYC, Intel Xeon).", "single points of a molecule or a capped cluster in HSE06-D3(BJ), ωB97M-V, r²SCAN+rVV10, in a triple-zeta basis, in our DFT code, 7 runs (6 to 27 atoms): 4 to 37 s each on 8 vCPUs (AMD EPYC, Intel Xeon).", "CCSD(T) of a molecule or a capped cluster in a triple-zeta basis, with MP2 in a quadruple-zeta one, in our DFT code, 2 runs (6 to 9 atoms): 4 to 20 s each on 8 vCPUs (AMD EPYC, Intel Xeon).", "CCSD(T) of a molecule or a capped cluster in a triple-zeta basis, with MP2 in a quadruple-zeta one, in our DFT code, 5 runs (18 to 27 atoms): 64 to 307 s each on 16 vCPUs (AMD EPYC, Intel Xeon)."]}